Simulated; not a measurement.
{"formula": "NaBaLaH6", "space_group": "P3", "property": "band gap", "method": {"name": "HSE06, without phonons or spin–orbit coupling, but for the values that name the coupling", "program": "dft", "known_error": "In our tests on 150 semiconductors to which it gave 1 to 4 eV, HSE06 missed the measured gap by 0.3 eV on average, and was up to about 1 eV too narrow in ionic ones."}, "notes": ["HSE06's band edges were sought on its k-mesh, at points where the ground state's bands lie at or near their edges, and where its own levels pointed to a narrower gap. So a place that symmetry doesn't fix is usually taken from those bands, and is only rough.", "The change that spin–orbit coupling makes to the gap is from HSE06 made self-consistent with it.", "In our tests on 16 gaps under 4 eV, HSE06 with the coupling was 0.2 eV narrower than measured on average, and it can be 1 eV narrower in an ionic crystal.", "Coordinates of k are in the reciprocal axes of the conventional cell."], "structure": {"cell": {"a": 6.298, "c": 3.982}, "sites": [["Na", "1a", 0, 0, 0], ["Ba", "1b", "1/3", "2/3", 0.2386], ["La", "1c", "2/3", "1/3", 0.719], ["H", "3d", 0.0588, 0.6898, 0.7375], ["H", "3d", 0.4088, 0.1242, 0.2125]], "relaxed_in": "r²SCAN", "starting_structure": "a calculated one, made by putting other elements into a structure from the Materials Project or the Crystallography Open Database and relaxing it with the learned potential PET-OMat"}, "values": {"band_gap_eV": 3.62, "gap_type": "indirect", "valence_top_at": "K", "conduction_bottom_at": "near k = (0.33, 0.33, 0.3)", "least_direct_gap_eV": 4.14, "least_direct_gap_at": "Γ", "band_gap_with_spin_orbit_eV": 3.52, "valence_top_with_spin_orbit_at": "Γ", "least_direct_gap_with_spin_orbit_eV": 4.03}, "ground_state": {"method": "r²SCAN", "program": "dft", "energy_above_hull_meV_per_atom": 25, "band_gap_eV": 3.05, "magnetic_order": "none"}, "run_times": {"this_property": ["HSE06 single point with band energies (9 atoms, 36 k-points, bands at 8 k-points): 15 s on 16 vCPUs (Intel Xeon).", "r²SCAN+SOC single point with band energies (9 atoms, 48 k-points, with a search for the band edges over many further k-points): 11 s on 16 vCPUs (Intel Xeon).", "HSE06+SOC single point with band energies (9 atoms, 36 k-points, bands at 1 k-point): 53 s on 16 vCPUs (Intel Xeon).", "Together these used 21 vCPU-minutes."]}}